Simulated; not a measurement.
{"formula": "AgBiCr2O8", "space_group": "I-4", "property": "point defect", "of": {"defect": "Mn on Bi's site"}, "method": {"name": "r²SCAN supercell at one k-point, searched from several starting structures in PBEsol, corrected for its size, and set against HSE06's band edges", "program": "VASP 6.6.1, with our DFT code for the band edges and the permittivity, and pydefect 0.10.1 for the correction", "known_error": "Twenty-nine levels of Ti to Cu, nearly all in tetrahedral semiconductors, were 0.2 eV from measured ones on average, but both in gaps of over 3.5 eV were 0.8 too high; formation energies were 0.5 eV off for Schottky and Frenkel pairs, nearly all in halides, and a like calculation of neutral oxygen vacancies was 0.8 eV off."}, "notes": ["Charges from +4 to −2 were calculated, in a supercell of 60 atoms whose images lie 9.9 Å apart. There, at one mean-value k-point, away from Γ, VASP relaxed 42 defect structures with PBEsol, and then, with r²SCAN, the best at each charge that the defect held. A relaxation stops, often at its first step in the second functional, once it is predicted to gain under 4 meV more in the first or 8 meV in the second, and that gain is counted. One that runs out of steps may have up to 50 meV left. The size correction (after Kumagai and Oba) uses a static permittivity taken as 139 to over 200 by axis. In our DFT code's perturbation theory with r²SCAN a polar vibration is imaginary, at 24i cm⁻¹, so the crystal has no static permittivity of its own, and that vibration is taken as real and very soft.", "The band edges are HSE06's, by our DFT code, 2.5 eV apart. Aligned by the mean electrostatic potential, HSE06's valence-band top lies 0.71 eV below r²SCAN's, and its conduction-band bottom 0.32 eV above r²SCAN's, whose gap is 1.52 eV with the supercell's settings. These values leave out spin–orbit coupling, which narrows the ground state's gap by 0.21 eV. Unless it is said below, a deep level stays put while those edges move, so its depth changes by that edge's shift.", "Only the nearest neighbours are listed, so longer bonds may be left out.", "The remaining notes are on the crystal's structure and ground state.", "The gap in r²SCAN is typically 20 to 30% too narrow, by our tests.", "With spin–orbit coupling a gap in r²SCAN is usually too narrow, so it needn't be nearer the real one than the gap without."], "caution": "Some of these results are doubtful; see the notes after them.", "values": {"stable_charges": null, "transition_levels": null, "formation_energy_with_fermi_level_at_valence_band_top_eV": null, "formation_energy_with_fermi_level_in_mid_gap_eV": null}, "structure": {"cell": {"a": 5.069, "c": 11.626}, "sites": [["Ag", "2a", 0, 0, 0], ["Bi", "2c", 0, 0.5, 0.25], ["Cr", "2b", 0, 0, 0.5], ["Cr", "2d", 0, 0.5, 0.75], ["O", "8g", 0.1232, 0.2398, 0.4201], ["O", "8g", 0.1295, 0.7435, 0.8259]], "relaxed_in": "r²SCAN", "starting_structure": "a measured one from the Crystallography Open Database"}, "ground_state": {"method": "r²SCAN", "program": "our DFT code", "energy_above_hull_meV_per_atom": 0, "magnetic_order": "none"}, "notes_on_the_results": {"notes": ["By its imaginary polar vibration the perfect crystal would distort at 0 K, and these numbers are for the undistorted form.", "The defect's levels aren't settled, since at a charge of +4 and +3 the whole cell rearranged. Started from the same rearrangement, the perfect supercell gains nothing that matters in PBEsol, so the rearrangement is the defect's own, and reaches too far for this cell.", "The study goes on without counting those runs of the defect, so none of the numbers below is settled. That leaves no calculated state at a charge of +3, though one there may be stable. It may lie far lower, so any formation energy below may be far too high, and any charge beyond those that were calculated is a guess. As the Fermi level rises through the gap, the defect's charge goes from +1 to 0, then −1, then −2. (+1/0) lies 0.96 eV above the valence-band top and 1.58 eV below the conduction-band bottom. (0/−1) lies 1.41 eV above the valence-band top and 1.13 eV below the conduction-band bottom. (−1/−2) lies 1.87 eV above the valence-band top and 0.67 eV below the conduction-band bottom. But one of the defect's orbitals is on the border between those that move with their band edge and those that don't, which leaves its level (−1/−2) unsettled.", "At a charge of +1, with three unpaired electrons and 89% of the atoms' spin on one Mn, it has 5 O at 1.79 to 1.90 Å, where Bi had 8 O at 2.45 Å (of which 3 O are now 3.36 to 3.43 Å away), and lies 0.9 Å off the site, and 2 O atoms have moved 0.7 to 0.9 Å towards the defect's site. At a charge of 0, with four unpaired electrons and 90% of the atoms' spin on one Mn, it has 5 O at 1.91 to 2.01 Å, where Bi had 8 O at 2.45 Å (of which 3 O are now 3.15 to 3.35 Å away), and lies 0.8 Å off the site, and 2 O atoms have moved 0.7 to 0.8 Å towards the defect's site. At a charge of −1, with five unpaired electrons and 91% of the atoms' spin on one Mn, it has 5 O at 2.07 to 2.19 Å, where Bi had 8 O at 2.45 Å (of which 3 O are now 2.96 to 3.07 Å away), and lies 0.6 Å off the site. At a charge of −2, with four unpaired electrons and 78% of the atoms' spin on one Mn, it has 5 O at 2.12 to 2.21 Å, where Bi had 8 O at 2.45 Å (of which 3 O are now 2.76 to 2.91 Å away), and lies 0.4 Å off the site.", "Formation energy, not settled: 2.13 eV with the Fermi level in mid-gap (1.16 eV at the valence-band top and 0.32 eV at the conduction-band bottom), with chemical potentials, counted from the elements at 0 K, of −4.81 eV for Mn and −2.68 eV for Bi, in equilibrium with solid Ag₂CrO₄ from the Materials Project, solid Bi₆Cr₂O₁₅ from the Materials Project, solid CrO₂ from the Materials Project and solid MnO₂ from the Materials Project. By these energies the crystal can't form from O₂ at 1000 K and 1 bar (−1.10 eV for O), so the growth that needs the least of that gas is taken, whether or not it is the best.", "At a charge of −1 the defect can capture a hole from the valence-band top, which frees 1.41 eV. Its luminescence isn't settled, since its levels aren't, so these numbers are only for information. The atoms then move, by 4.7 amu^½ Å in mass-weighted distance, and give 0.78 eV to phonons, so the emission peaks at 0.63 eV. Of that relaxation, 0.24 eV is the correction for the cell's size, mostly for the ions' polarisation beyond it. The motion and its forces are only those within the cell. By the forces that set off that motion, the phonons' mean energy is 38 meV, and so the Huang–Rhys factor is 20. That makes the band 0.41 eV wide at half its height in the cold, and 0.51 eV at 300 K. The two states' parabolas cross 0.13 eV up, which is the classical barrier to capture without light. Any error in HSE06's gap passes into these energies.", "At a charge of +4, +3 and +2 at least one starting structure didn't settle, or rearranged the whole cell, and is left out. Where Mn has a partly filled d or f shell, its levels are less sure, since r²SCAN misplaces such a shell. At a charge of +4 a state with two unpaired electrons lay lowest in PBEsol, but had some of its charge in a band. So the one that was kept, with no unpaired electrons, may be an excited state, and that charge more stable than it seems. At a charge of +2 a state with two unpaired electrons lay lowest in PBEsol, but had some of its charge in a band. So the one that was kept, with no unpaired electrons, may be an excited state, and that charge more stable than it seems.", "These further numbers aren't settled. Another state at a charge of +4 isn't counted, since the whole cell rearranged. If it is counted, then by r²SCAN's own states, at +4, +2, +1, 0, −1 and −2, (+4/+1) lies 0.10 eV above the valence-band top."]}, "run_times": {"this_property": ["Our DFT code, r²SCAN single point (12 atoms, 75 k-points): 8 s on 4 vCPUs (Intel Xeon).", "Our DFT code, HSE06 single point with band energies (12 atoms, 75 k-points, bands at 5 k-points): 2.1 min on 16 vCPUs (Intel Xeon).", "Our DFT code, r²SCAN single point with band energies (12 atoms, 128 k-points, bands at 4 k-points): 11 s on 4 vCPUs (Intel Xeon).", "Our DFT code, r²SCAN DFPT Γ-point phonons, permittivity and Born charges with their ground state (12 atoms, 128 k-points, further k-points of its own for the field's response): 30 s on 16 vCPUs (AMD EPYC).", "Our DFT code, r²SCAN DFPT Γ-point phonons with their ground state (12 atoms, 432 k-points): 62 s on 16 vCPUs (AMD EPYC).", "pydefect, finite-size charge corrections, 44 runs: 2 to 4 s each on 4 vCPUs, summing to 1.9 min.", "Its runs, timed or not, include those on the perfect crystal, and any on an element, but not those behind its hull of competing phases."]}}